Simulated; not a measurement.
{"formula": "CeOs4P12", "space_group": "Im-3", "property": "the elastic constants, and the bulk, shear and Young's moduli", "method": {"name": "small strains, starting from the crystal as relaxed in PBE+D3", "program": "our DFT code", "run_in": "PBE+D3", "as_run": ["Our DFT code strained the relaxed crystal, in PBE+D3."], "in_general": "The cell is strained slightly along each independent direction, its atoms are relaxed, and the elastic constants are read from the stresses, in the ground state's own method and magnetic order. The moduli are Hill's means for a dense polycrystal at 0 K. They say how a perfect crystal gives at first, and nothing of when it yields or breaks. Our DFT code, VASP or ABINIT gives the forces and stresses, and our own scripts fit the constants to them. Outside our DFT code they also relax the atoms, and they correct VASP's stress for its cutoff."}, "notes": ["Our DFT code strained the relaxed crystal, in PBE+D3."], "values": {"bulk_modulus_in_GPa": 191, "shear_modulus_in_GPa": 125, "Young's_modulus_in_GPa": 307}, "structure": {"cell": {"a": 8.04}, "sites": [["Ce", "2a", 0, 0, 0], ["Os", "8c", 0.25, 0.25, 0.25], ["P", "24g", 0, 0.1432, 0.3557]], "relaxed_in": "PBE+D3", "starting_structure": "a calculated one from the Materials Project"}, "notes_on_the_results": {"notes": ["Elastic constants in GPa (atoms relaxed under strains of about 1%): C₁₁ = 363, C₁₂ = 104, C₄₄ = 122.", "A polycrystal, by Hill's mean: bulk modulus 191 GPa, shear modulus 125 GPa, Young's modulus 307 GPa, Poisson's ratio 0.23."]}, "run_times": {"this_calculation": ["Our DFT code, PBE+D3 relaxation in a fixed cell for the elastic constants, 2 runs (17 atoms, 10×10×10 k-mesh, 4 steps): 71 to 90 s each on 16 vCPUs (AMD EPYC)."]}}